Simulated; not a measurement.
{"formula": "CsBa2Mn2F11", "space_group": "I4/mmm", "property": "electric field gradients and quadrupole couplings", "method": {"name": "r²SCAN+U (U = 1.7 eV on Mn)", "program": "dft", "known_error": "In our tests on 74 crystals, none a known magnet or with a U, 83 quadrupole couplings lay typically 10% from the measured ones, but small ones can be far off, and in four salts with nearly degenerate d orbitals Fe's Mössbauer splittings were mostly 1.6 to 3 times too large."}, "notes": ["The gradients are for atoms at rest. Vzz is the tensor's principal value of largest size. A coupling is the size of eQVzz/h, for the isotope's tabulated quadrupole moment Q (Stone, IAEA, INDC(NDS)-0833, 2021). A site's number counts its element's sites in the structure's order.", "The gradients are those of the magnetic state, whose order, uneven filling of the orbitals or slight distortion can give a site a gradient or an asymmetry that the structure's symmetry forbids. Where it makes a site's atoms differ, the largest is given. An NQR line leaves out the hyperfine field of that order, which would split it.", "The remaining notes are on the crystal's structure and ground state.", "In our tests on five chlorides and bromides, the gap in r²SCAN with a U was up to 1.5 eV too narrow. We have tested no fluoride, whose gap may be several eV too narrow.", "r²SCAN+U can choose the wrong magnetic order, or give one to a crystal that really has none."], "caution": "The crystal's structure or ground state is in some doubt; see the notes after the results.", "structure": {"cell": {"a": 5.772, "c": 16.576}, "sites": [["Cs", "2a", 0, 0, 0], ["Ba", "4d", 0, 0.5, 0.25], ["Mn", "4e", 0, 0, 0.3781], ["F", "2b", 0, 0, 0.5], ["F", "4e", 0, 0, 0.2488], ["F", "16m", 0.2275, 0.2275, 0.3662]], "relaxed_in": "r²SCAN+U (U = 1.7 eV on Mn)", "starting_structure": "a calculated one, made by putting other elements into a structure from the Materials Project or the Crystallography Open Database and relaxing it with the learned potential PET-OMat"}, "values": {"sites": {"Cs": {"Vzz_1e21_V_per_m2": -8.06, "asymmetry": 0.0, "isotope": "133Cs", "quadrupole_coupling_size_MHz": 0.669, "highest_NQR_line_MHz": 0.143}, "Ba": {"Vzz_1e21_V_per_m2": -1.9, "asymmetry": 0.0, "isotope": "137Ba", "quadrupole_coupling_size_MHz": 10.8, "highest_NQR_line_MHz": 5.42}, "Mn": {"Vzz_1e21_V_per_m2": -8.56, "asymmetry": 0.0, "Vzz_axis": "along c (towards a neighbouring F)", "isotope": "55Mn", "quadrupole_coupling_size_MHz": 68.3, "highest_NQR_line_MHz": 20.5}, "F1": {"Vzz_1e21_V_per_m2": 8.51, "asymmetry": 0.0}, "F2": {"Vzz_1e21_V_per_m2": 0.59, "asymmetry": 0.0}, "F3": {"Vzz_1e21_V_per_m2": 8.35, "asymmetry": 0.07}}}, "ground_state": {"method": "r²SCAN+U", "program": "dft", "energy_above_hull_meV_per_atom": 8, "magnetic_order": "antiferromagnetic"}, "notes_on_the_results": {"notes": ["By Löwdin's projections, Mn's d orbitals hold 4.89 electrons, and dxy + dx²−y² − (dxz + dyz)/2 − dz² is −0.55, with z along the axis of Vzz. These counts move charge from anions to cations, so they compare only between sites with like neighbours, and to about 0.03 electron. A positive imbalance makes Vzz more positive, but uneven p orbitals, which aren't counted, often outweigh it.", "The remaining notes are on the crystal's structure and ground state.", "The electrons with a U may settle in several states, and this is the lowest that a search found in this cell."]}, "run_times": {"this_property": ["r²SCAN+U single point with electric field gradients (32 atoms, 100 k-points, spin-polarised): 88 s on 16 vCPUs (Intel Xeon).", "r²SCAN+U single point (32 atoms, 100 k-points, spin-polarised): 79 s on 16 vCPUs (Intel Xeon).", "Together these used 45 vCPU-minutes."]}}